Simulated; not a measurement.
{"formula": "YRh2B2", "space_group": "I4/mmm", "property": "Bader charges", "method": {"name": "r²SCAN, with Bader's analysis of the density", "program": "our DFT code", "known_error": "In our tests on over 100 crystals, our DFT code's and VASP's mean charges of an element differed by 0.01 e in the median, and by about 0.3 e at most, in perchlorates, where our DFT code's match a calculation with all the electrons."}, "notes": ["A Bader charge is not an oxidation state: in a salt it's usually smaller, and in an alloy it also counts how the atoms share the space.", "Our own script averages the atoms' charges, and gives any maximum of the density on a bond between two like atoms of a non-metal or metalloid to those atoms.", "Electrons between the atoms, as in an electride, count as an atom's unless the density has a maximum there."], "caution": "The crystal's structure or ground state is in some doubt; see the notes after the results.", "values": {"mean_charges_e": {"Y": 1.83, "Rh": -0.61, "B": -0.31}, "mean_basin_volumes_Å3": {"Y": 14.3, "Rh": 16.4, "B": 10.8}}, "structure": {"cell": {"a": 3.811, "c": 9.45}, "sites": [["Y", "2a", 0, 0, 0], ["Rh", "4d", 0, 0.5, 0.25], ["B", "4e", 0, 0, 0.3545]], "relaxed_in": "r²SCAN", "starting_structure": "a calculated one from the Alexandria database"}, "ground_state": {"method": "r²SCAN", "program": "our DFT code", "energy_above_hull_meV_per_atom": 39, "magnetic_order": "none"}, "notes_on_the_results": {"notes": ["The remaining notes are on the crystal's structure and ground state.", "Another structure of this formula, one built by analogy with a form of YIr₂B₂, in space group Fddd, lies 15 meV per atom below the crystal."]}, "run_times": {"this_property": ["Our DFT code, r²SCAN single point with Bader charges (5 atoms, 1,600 k-points): 12 s on 4 vCPUs (AMD EPYC)."]}}